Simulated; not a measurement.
{"formula": "BiFeO3", "space_group": "P4mm", "property": "quasiparticle band gap", "method": {"name": "G₀W₀ from r²SCAN, without phonons or spin–orbit coupling", "program": "VASP 6.6.1", "known_error": "In our tests on 16 magnetic insulators of 3d metals, G₀W₀ from r²SCAN missed the measured gap, mostly an optical one, by 0.35 eV on average and by 1.1 at worst, and was usually too narrow."}, "notes": ["The d orbitals of Fe are filled as in the ground state, but neither r²SCAN nor G₀W₀ has a U.", "Whether the gap is direct is judged in the zone of the magnetic cell, which is twice as large as the crystal's primitive cell and folds its bands.", "Spin–orbit coupling on Bi can narrow the gap by tenths of an eV or more where its p or d states form a band edge, above all a degenerate one.", "VASP gives the quasiparticle levels, in the ground state's magnetic order, and our own scripts extrapolate them in k-points and basis and interpolate them between k-points.", "The remaining notes are on the crystal's structure and ground state.", "r²SCAN+U can choose the wrong magnetic order, or give one to a crystal that really has none."], "caution": "Some of these results are doubtful; see the notes after them.", "values": {"band_gap_eV": 2.44, "gap_type": "direct, or nearly so", "least_direct_gap_eV": 2.44, "numerical_error_eV": 0.09, "band_gap_with_spin_orbit_eV": null, "band_gap_in_r²SCAN_eV": 1.74, "quasiparticle_weight_at_valence_top": 0.72, "quasiparticle_weight_at_conduction_bottom": 0.79}, "structure": {"cell": {"a": 3.721, "c": 4.788}, "sites": [["Bi", "1a", 0, 0, 0], ["Fe", "1b", 0.5, 0.5, 0.4299], ["O", "1b", 0.5, 0.5, 0.8123], ["O", "2c", 0.5, 0, 0.2826]], "relaxed_in": "r²SCAN+U (U = 2.5 eV on Fe)", "starting_structure": "a calculated one from the Open Quantum Materials Database"}, "ground_state": {"method": "r²SCAN+U", "program": "our DFT code", "energy_above_hull_meV_per_atom": 19, "band_gap_eV": 2.1, "band_gap_with_spin_orbit_eV": 1.83, "magnetic_order": "antiferromagnetic"}, "notes_on_the_results": {"notes": ["Other k-points, in another valley or along a flat band, lie so near an edge in energy that whether the gap is direct is too close to tell.", "In r²SCAN+U the valence-band top lies elsewhere.", "By their charge within the atoms' spheres, the states at the top are 47% O p and 42% Fe d, and those at the bottom 24% Bi p. At the bottom, most of the charge lies between the spheres. At the k-points that were calculated, the lowest empty level with 35% or more of its charge in d orbitals lies 0.45 eV above the bottom. It has 76% in them, with most on Fe. In r²SCAN a d level is the lowest. In these runs r²SCAN's own gap is 1.74 eV, and these two states lie 1.86 eV apart in it. The electrons' permittivity ε∞, in the RPA on r²SCAN's orbitals, is 6.2 on the finest mesh. The quasiparticles' weights Z are 0.72 at the top and 0.79 at the bottom.", "Convergence: meshes of 4, 16 and 27 k-points, with the screening and the empty bands cut off at 100 eV, put the two edge states 2.19 eV apart. Extrapolating the mesh changes that by +0.01 eV, and extrapolating the basis by +0.23 eV. These steps are numerical, and only their sum is G₀W₀'s gap. The basis's effect was found on a coarse mesh, with cutoffs of up to 400 eV, and carried to these states by a fit on their orbitals. The gap's numerical error is about ±0.09 eV, mostly from the basis.", "With spin–orbit coupling and the spins along c, the gap is 2.29 eV and the lowest empty d level lies 0.54 eV above the bottom. The shifts are those of like states in self-consistent r²SCAN+U, at the edges' k-points and others near them in energy. That run has a U of 4 eV, starts from the collinear filling of the d orbitals, and tries no other. These values with the coupling are unsure, since on Bi the coupling may be strong enough to reorder a shell or to bring another level to the gap, which such shifts would miss.", "The remaining notes are on the crystal's structure and ground state.", "Another structure of this formula, a measured one (COD 2102909) in space group R3c, lies 15 meV per atom below the crystal."]}, "run_times": {"this_property": ["Our DFT code, r²SCAN+U single point with band energies (10 atoms, 288 k-points, bands at 6 k-points, spin-polarised): 17 s on 4 vCPUs (AMD EPYC)."]}}